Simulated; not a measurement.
{"formula": "Sr2La6Cu3IrO16", "space_group": "C2/m", "property": "magnetic ground state among collinear orders", "method": {"name": "r²SCAN", "program": "The DFT code, and the DFT code for spin–orbit coupling, in r²SCAN's locally collinear form", "known_error": "On insulators without a U in our tests, it told rightly whether a magnet has a net moment or is an antiferromagnet in 124 of 135, missed measured ordered moments by 0.4 μB on average, and gave an order to 9 of 22 that really have none. Its competing phases and elements may have used any of our builds. Put on one zero, their energies agreed within 0.13 meV per atom in nine of ten, but about one magnetic run in fifty ended in another state."}, "notes": ["The moments are spins alone, and a site's is that within a sphere whose radius is about 0.4 of its atom's shortest bond. That holds only a third to three quarters of a 4d or 5d ion's spin.", "A label such as Cu1 counts that element's sites, in the structure's order.", "The values with spin–orbit coupling rest on a further run, with no atom moved and the spins started along c. All the others leave it out.", "r²SCAN binds monovalent Cu in oxides too weakly against divalent Cu and the metal, by about 0.1 eV for each Cu atom in our test against measurement. So it makes Cu₂O unstable against CuO and Cu, though the real one is stable.", "The magnetic orders were compared without spin–orbit coupling, which is strong on Ir, and can change which is lowest."], "caution": "Some of these results are doubtful; see the notes after them.", "values": {"magnetic_order": "ferrimagnetic", "kind_of_order_is_decided_in_this_method": false, "net_moment_μB_per_formula_unit": 2.0, "magnetisation_T": 0.061, "site_moments_μB": {"Cu1": -0.46, "Cu2": 0.56, "Ir": 0.5, "O6": 0.13}, "with_spin_orbit": {"sizes_of_spin_moments_μB": {"Cu": {"from": 0.48, "to": 0.57}, "Ir": 0.35}, "net_spin_moment_μB_per_formula_unit": 1.67}, "without_it_on_the_same_k_points": {"sizes_of_spin_moments_μB": {"Cu": {"from": 0.48, "to": 0.57}, "Ir": 0.5}, "net_spin_moment_μB_per_formula_unit": 2.0}, "list_of_orders": [{"order": "spins opposed in all of the Cu1–Cu2 pairs at 3.81 Å, none of the Cu2–Ir pairs at 3.86 Å, all of the Cu1–Ir pairs at 5.48 Å and all of the Cu2–Cu2 pairs at 7.05 Å", "energy_meV_per_magnetic_atom": -0.4}, {"order": "the ground state's order (spins opposed in all of the Cu1–Cu2 pairs at 3.81 Å, none of the Cu2–Ir pairs at 3.86 Å, all of the Cu1–Ir pairs at 5.48 Å and none of the Cu2–Cu2 pairs at 7.05 Å)", "energy_meV_per_magnetic_atom": 0}, {"order": "spins opposed in all of the Cu1–Cu2 pairs at 3.81 Å, all of the Cu2–Ir pairs at 3.86 Å, none of the Cu1–Ir pairs at 5.48 Å and none of the Cu2–Cu2 pairs at 7.05 Å (0.4 μB on Ir)", "energy_meV_per_magnetic_atom": 10.1}]}, "structure": {"cell": {"a": 17.09, "b": 5.362, "c": 10.956, "beta": 129.96}, "sites": [["Sr", "4i", 0.3634, 0, 0.3781], ["La", "4i", 0.1394, 0, 0.3833], ["La", "4i", 0.142, 0, 0.909], ["La", "4i", 0.3562, 0, 0.8519], ["Cu", "2a", 0, 0, 0], ["Cu", "4i", 0.5011, 0, 0.7539], ["Ir", "2c", 0, 0, 0.5], ["O", "4i", 0.1584, 0, 0.6254], ["O", "4i", 0.1814, 0, 0.1741], ["O", "4i", 0.3085, 0, 0.0138], ["O", "4i", 0.316, 0, 0.5718], ["O", "8j", 0.0049, 0.2525, 0.1276], ["O", "8j", 0.0223, 0.2496, 0.6517]], "relaxed_in": "r²SCAN", "starting_structure": "a calculated one from the Materials Project"}, "ground_state": {"method": "r²SCAN", "program": "The DFT code, and the DFT code for spin–orbit coupling, in r²SCAN's locally collinear form", "energy_above_hull_meV_per_atom": 38}, "notes_on_the_results": {"notes": ["By their coarse meshes of k-points, the list's energies can be several meV off.", "The magnetic order is undecided, since the lowest states are too close to rank with confidence. One of them has opposed spins and no net moment, and the values are for another. Spins are opposed in all of the Cu1–Cu2 pairs at 3.81 Å and in none of the Cu2–Ir pairs at 3.86 Å. The pairs that O bridges at over 140° are Cu–O–Cu at 3.81 Å (176°), all opposed; and Cu–O–Ir at 3.86 Å (163°), all parallel.", "This is the lowest state found from 15 collinear starts. The list's distances and energies, per Cu or Ir atom, are from rougher runs with fewer k-points, on the structure relaxed from parallel spins. With the two compared states relaxed and with the full k-points, the lowest of them no longer lies lower. Some spins of a parallel start turned over by themselves, so there is no relaxed parallel state to compare with. The list leaves out further states, from +10.1 up.", "Without a U, the gap in r²SCAN of a compound with moments on an open d shell can be several times too narrow.", "The two runs' gaps are 0.44 eV with the coupling and 0.37 eV without it. The gap with the coupling is given as it stands, so its difference from the ground state's own gap includes the change of PAW data. The spins' common axis was held where it started, and another may be lower in energy.", "With spin–orbit coupling, Ir's spin density can point many ways within each atom, and r²SCAN has no unique form for that. The run with it takes the locally collinear form, which follows the spin's direction at each point. The gap and Ir's spin can depend strongly on that choice, and on the code. The projected form, which is the DFT code's default and takes only the spin along one axis, tends to give narrower gaps, and the multicollinear form wider ones. None is known to be the most accurate.", "The integral of the spin density's size, whatever its direction, is 3.40 μB per formula unit with the coupling and 3.51 without it."]}}